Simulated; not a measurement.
{"formula": "Ta14WSn", "space_group": "Cmmm", "property": "orbital make-up of the electronic states", "method": {"name": "r²SCAN, with Löwdin's projections of the states", "program": "our DFT code", "known_error": "In our tests on 61 crystals, our DFT code and VASP agreed within 0.05 eV on a centre and 1 point on a share nine times in ten, but another choice of orbitals often changes a share by 10 to 60% of itself, and typically moves a centre by 0.1 eV, or by 0.3 for an early metal's d and 0.7 for a metal's p."}, "notes": ["Our DFT code projects the states on free atoms' orbitals, made orthogonal by Löwdin's method, and our own script averages over energy, so counts and shares are approximate.", "A shell's centre is the mean energy of the middle 80% of its filled states, over all its element's atoms, and its marks are the means around their 10% and 90% points. Its count includes its share of the bonds, so a formally empty shell has one too.", "Energies are from the Fermi level, and states are counted down to −17 eV. A shell may have gaps between its marks, so its centre is a mean and needn't be a level. Weight in a distant band can pull a mark far out, and the centre too.", "Densities of states are of both spins, and are converged to about 5%, except beside narrow peaks and in dips. Those at the Fermi level are averaged over about 0.1 eV, so beside a steep edge they take in its tail.", "The rest of the states lies in shells that aren't named, such as most elements' outer s, or in no orbital, as between the atoms. Most metals' empty p shells aren't projected on, so their neighbours' counts and shares take in part of that weight.", "These states are calculated without spin–orbit coupling, which would split Sn 5p, Ta 5d and W 5d."], "values": {"filled_shells": {"Ta 5d": {"electrons_per_atom": 4.0, "centre_eV": -1.82, "lower_mark_eV": -4.0, "upper_mark_eV": -0.4}, "W 5d": {"electrons_per_atom": 5.0, "centre_eV": -2.01, "lower_mark_eV": -4.0, "upper_mark_eV": -0.6}, "Sn 5s": {"electrons_per_atom": 1.2, "centre_eV": -8.82, "lower_mark_eV": -9.7, "upper_mark_eV": -4.7}, "Sn 5p": {"electrons_per_atom": 3.0, "centre_eV": -3.74, "lower_mark_eV": -6.0, "upper_mark_eV": -1.1}}, "states_at_the_fermi_level_per_eV_per_atom": 1.06, "mean_states_per_eV_per_atom_in_ranges_from_the_fermi_level": {"−1.5 to 0 eV": 1.34, "−0.3 to 0 eV": 1.17, "0 to 0.3 eV": 0.89, "0 to 1.5 eV": 0.55}, "shares_at_the_fermi_level_percent": {"Ta 5d": 80, "W 5d": 3, "Sn 5p": 1, "the rest": 15}, "states_at_the_fermi_level_per_eV_per_atom_of_its_element": {"Ta 5d": 0.97, "W 5d": 0.51, "Sn 5s": 0.055, "Sn 5p": 0.23}}, "structure": {"cell": {"a": 6.629, "b": 9.368, "c": 9.295}, "sites": [["Ta", "2a", 0, 0, 0], ["Ta", "2b", 0.5, 0, 0], ["Ta", "4e", 0.25, 0.25, 0], ["Ta", "4f", 0.25, 0.25, 0.5], ["Ta", "8n", 0, 0.2463, 0.2495], ["Ta", "8o", 0.2625, 0, 0.2496], ["W", "2c", 0.5, 0, 0.5], ["Sn", "2d", 0, 0, 0.5]], "relaxed_in": "r²SCAN", "starting_structure": "a calculated one from the Alexandria database"}, "ground_state": {"method": "r²SCAN", "program": "our DFT code", "energy_above_hull_meV_per_atom": 50, "magnetic_order": "none"}, "notes_on_the_results": {"notes": ["Within 1.5 eV of the Fermi level the density of states, per eV and atom and averaged over about 0.1 eV, is highest (1.50) at −1.35 eV. It stays above half of that from −1.98 to +0.28 eV, which reaches beyond those 1.5 eV. Within 1.5 eV of the Fermi level it is lowest (0.37) at +1.00 eV."]}, "run_times": {"this_property": ["Our DFT code, r²SCAN single point with density of states (16 atoms, 196 k-points, 1,008-point k-mesh for the density of states): 36 s on 16 vCPUs (AMD EPYC)."]}}